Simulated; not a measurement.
{"formula": "CaInTaO5", "space_group": "C2/c", "property": "electric field gradients and quadrupole couplings", "method": {"name": "r²SCAN", "program": "dft", "known_error": "In our tests on 74 crystals, 83 quadrupole couplings of various elements lay typically 10% from the measured ones, and within 25% four times in five, though small ones can be far off."}, "notes": ["The gradients are for atoms at rest. Vzz is the tensor's principal value of largest size. A coupling is the size of eQVzz/h, for the isotope's tabulated quadrupole moment Q (Stone, IAEA, INDC(NDS)-0833, 2021). A site's number counts its element's sites in the structure's order.", "Spin–orbit coupling is left out, which can move the gradients at and beside In and Ta. In our tests it moved some heavy elements' by next to nothing, and Bi's in Bi₂Se₃ by over half.", "The remaining notes are on the crystal's structure and ground state.", "In a wide-gap oxide of Ti, V, Nb, Ta, Mo or W, the gap in r²SCAN is typically 0 to 15% below the measured edge of absorption, by our tests."], "caution": "Some of these results are doubtful; see the notes after them.", "structure": {"cell": {"a": 7.721, "b": 9.151, "c": 7.776, "beta": 118.78}, "sites": [["Ca", "4e", 0, 0.3053, 0.25], ["In", "4e", 0, 0.6631, 0.25], ["Ta", "4a", 0, 0, 0], ["O", "4e", 0, 0.0415, 0.25], ["O", "8f", 0.0147, 0.2172, 0.5367], ["O", "8f", 0.2091, 0.4977, 0.8631]], "relaxed_in": "r²SCAN", "starting_structure": "a calculated one from the Open Quantum Materials Database"}, "values": {"sites": {"Ca": {"Vzz_1e21_V_per_m2": 4.98, "asymmetry": 0.43, "isotope": "43Ca", "quadrupole_coupling_size_MHz": 4.91, "highest_NQR_line_MHz": 1.03}, "In": {"Vzz_1e21_V_per_m2": 7.71, "asymmetry": 0.56, "Vzz_axis": "at 88° to its shortest bond (to O)", "isotope": "115In", "quadrupole_coupling_size_MHz": 144, "highest_NQR_line_MHz": 23.4}, "Ta": {"Vzz_1e21_V_per_m2": 14.6, "asymmetry": 0.82, "isotope": "181Ta", "quadrupole_coupling_size_MHz": 1118, "highest_NQR_line_MHz": 222}, "O1": {"Vzz_1e21_V_per_m2": -3.05, "asymmetry": 0.11, "isotope": "17O", "quadrupole_coupling_size_MHz": 1.89, "highest_NQR_line_MHz": 0.565}, "O2": {"Vzz_1e21_V_per_m2": 5.9, "asymmetry": 0.1, "isotope": "17O", "quadrupole_coupling_size_MHz": 3.65, "highest_NQR_line_MHz": 1.09}, "O3": {"Vzz_1e21_V_per_m2": 5.31, "asymmetry": 0.12, "isotope": "17O", "quadrupole_coupling_size_MHz": 3.29, "highest_NQR_line_MHz": 0.983}}}, "ground_state": {"method": "r²SCAN", "program": "dft", "energy_above_hull_meV_per_atom": 126, "magnetic_order": "none"}, "notes_on_the_results": {"notes": ["By Löwdin's projections, In's p orbital along the axis of Vzz holds 0.37 electrons, and the two across it 0.40 each on average. These counts move charge from anions to cations, so they compare only between sites with like neighbours, and to about 0.03 electron. In our tests an imbalance of under 0.2 electron followed the gradient poorly.", "Where the asymmetry is near 1, Vzz's sign and axis say little.", "The remaining notes are on the crystal's structure and ground state.", "The crystal's relaxation moved far from the starting structure."]}, "run_times": {"this_property": ["r²SCAN single point with electric field gradients (16 atoms, 160 k-points): 7 s on 16 vCPUs (Intel Xeon).", "r²SCAN single point (16 atoms, 160 k-points): 13 s on 16 vCPUs (AMD EPYC).", "Together these used 5.3 vCPU-minutes."]}}